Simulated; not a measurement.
{"formula": "SbI3", "space_group": "R-3", "property": "point defect", "of": {"defect": "I vacancy"}, "method": {"name": "r²SCAN+rVV10 supercell at one k-point, searched from several starting structures in PBEsol, corrected for its size, and set against HSE06's band edges", "program": "VASP 6.6.1, with our DFT code for the band edges and the permittivity, and pydefect 0.10.1 for the correction", "known_error": "Seven anion vacancies' levels were 0.6 eV from measured ones on average; formation energies were 0.5 eV off for Schottky and Frenkel pairs, nearly all in halides, and a like calculation of neutral oxygen vacancies was 0.8 eV off."}, "notes": ["Charges from +1 to −3 were calculated, in a supercell of 48 atoms whose images lie 13.3 Å apart. There, at one mean-value k-point, away from Γ, VASP relaxed 14 defect structures with PBEsol, and then, with r²SCAN+rVV10, the best at each charge that the defect held. A relaxation stops, often at its first step in the second functional, once it is predicted to gain under 4 meV more in the first or 8 meV in the second, and that gain is counted. One that runs out of steps may have up to 50 meV left. The size correction (after Kumagai and Oba) uses a static permittivity of 7 to 22 by axis.", "The remaining notes are on the crystal's structure and ground state.", "The gap of a halide in r²SCAN+rVV10 is typically 25 to 35% too narrow, by our tests.", "With spin–orbit coupling a gap in r²SCAN+rVV10 is usually too narrow, so it needn't be nearer the real one than the gap without."], "caution": "Some of these results are doubtful; see the notes after them.", "values": {"host_band_gap_eV": 2.61, "stable_charges": null, "transition_levels": [{"charges": "+1/0", "above_valence_band_eV": null, "below_conduction_band_eV": null}, {"charges": "0/-1", "above_valence_band_eV": null, "below_conduction_band_eV": null}], "formation_energy_with_fermi_level_at_valence_band_top_eV": {"+1": -0.14, "0": null, "-1": 2.33}, "formation_energy_with_fermi_level_in_mid_gap_eV": null, "growth_for_these_energies": {"chemical_potentials_from_elements_at_0_K_eV": {"I": -0.49}, "in_equilibrium_with": ["elemental Sb"]}}, "structure": {"cell": {"a": 7.424, "c": 20.703}, "sites": [["Sb", "6c", 0, 0, 0.1683], ["I", "18f", 0.0058, 0.3366, 0.919]], "relaxed_in": "r²SCAN+rVV10", "starting_structure": "a measured one from the Crystallography Open Database"}, "ground_state": {"method": "r²SCAN+rVV10", "program": "our DFT code", "energy_above_hull_meV_per_atom": 0, "magnetic_order": "none"}, "notes_on_the_results": {"notes": ["Aligned by the mean electrostatic potential, HSE06's valence-band top lies 0.23 eV below r²SCAN+rVV10's, and its conduction-band bottom 0.14 eV above r²SCAN+rVV10's, whose gap is 2.25 eV with the supercell's settings. These values leave out spin–orbit coupling, which narrows the ground state's gap by 0.41 eV. Unless it is said below, a deep level stays put while those edges move, so its depth changes by that edge's shift.", "The level (0/−1) isn't settled: at a charge of 0, the search for a trapped hole found only one that has at most a quarter of its orbital on any one atom, and whose depth this method can't give. Such a carrier can still be a small polaron that one atom shares with its neighbours. By r²SCAN or r²SCAN+rVV10, with the self-interaction taken out, most that we examined had over two thirds of their orbital on seven atoms. Whatever that state's energy, the charges +1 and −1 cross 1.23 eV above the valence-band top and 1.38 eV below the conduction-band bottom, so the acceptor level is at least that deep. The charge of +1 may not be stable at all, since the state at a charge of 0 may lie lower.", "At a charge of +1, its 2 nearest Sb (at first 3.00 to 3.07 Å away) move about 0.15 Å outwards. At a charge of −1, its 2 nearest Sb (at first 3.00 to 3.07 Å away) move about 0.35 Å inwards. At a charge of −2, with one unpaired electron and 69% of the atoms' spin on one Sb, one Sb atom nearby moves 1.0 Å towards the site, and then has 1 Sb at 3.01 Å and 4 I at 3.04 to 3.62 Å, while one other Sb atom moves 0.6 Å. At a charge of −3, one Sb atom nearby moves 2.1 Å towards the site, and then has 1 I at 2.79 Å and 1 Sb at 2.82 Å.", "By these energies the crystal can't form from I₂ at 1000 K and 1 bar (−1.06 eV for I), so the growth that needs the least of that gas is taken, whether or not it is the best.", "The following capture's numbers are only for information, and aren't settled, since the energy of one of its two charges isn't. At a charge of −2 the defect can capture a hole from the valence-band top, which frees 2.03 eV. The atoms then move, by 12.9 amu^½ Å in mass-weighted distance, and give 1.05 eV to phonons, so the emission peaks at 0.98 eV. Of that relaxation, 0.11 eV is the correction for the cell's size, mostly for the ions' polarisation beyond it. The motion and its forces are only those within the cell. By the forces that set off that motion, the phonons' mean energy is 7 meV, and so the Huang–Rhys factor is 144. That makes the band 0.21 eV wide at half its height in the cold, and 0.55 eV at 300 K. The two states' parabolas cross 0.23 eV up, which is the classical barrier to capture without light. Any error in HSE06's gap passes into these energies.", "At a charge of −2 or −3 the defect has more electrons than its kind usually holds. The extra electrons may be trapped on the host's atoms beside it, and no run shows whether they would be lower if trapped far away.", "These further numbers aren't settled. A state at a charge of 0 isn't counted, since a carrier might trap itself more deeply. If it is counted, then by r²SCAN+rVV10's own states, at +1, 0, −1, −2 and −3, the metastable (0/−1) lies 1.04 eV above the valence-band top. At a charge of 0 the search for a trapped hole found one that is bound by 1.09 eV, but only 23% of it lies on its leading atom. The distortion that traps the hole costs 0.62 eV, so that its light would peak at 0.90 eV.", "A charge more negative than −1 would be unusual for this defect, and isn't counted. There is only a bound on the energy at a charge of 0, so the levels on either side aren't settled, and nor is the energy in mid-gap. Whether a charge more negative than −1 is stable isn't known, since that turns on an energy that this method can't give.", "These numbers aren't settled, and are only for information. The charges that came out stable are +1, −1, −2 and −3. With the Fermi level at the valence-band top, the formation energy came out at 2.17 eV or less at a charge of 0, 4.36 eV at −2 and 6.42 eV at −3. A bound isn't a run's energy, but that of the next charge with a weakly bound carrier added. Counted from the valence-band top, the runs put the level (+1/−1) at 1.23 eV, the level (−1/−2) at 2.03 eV and the level (−2/−3) at 2.06 eV. In mid-gap the formation energy came out at 1.02 eV.", "With the Fermi level less than 0.14 eV above the valence-band top, or less than 0.29 eV below the conduction-band bottom, its energy is below zero, so it would form until it had pushed the Fermi level back.", "Only the nearest neighbours are listed, so longer bonds may be left out. HSE06 often makes so wide a gap too narrow, by a few tenths of an eV or, in the widest, by over 2 eV, so levels may lie further from one edge or both than is given, and one just inside the true gap may be missed. The edges' error also passes into the formation energies of charged states, and of those with a shallow or localised carrier."]}, "run_times": {"this_property": ["Our DFT code, r²SCAN single point, 2 runs (8 atoms): 9 s (3×3×3 k-mesh) and 13 s (5×5×5 k-mesh) on 4 vCPUs (AMD EPYC).", "Our DFT code, r²SCAN single point with band energies, 3 runs (8 atoms, 3×3×3 k-mesh): from 11 s (bands at 15 k-points) to 17 s (bands at 51 k-points) on 4 vCPUs (AMD EPYC), summing to 43 s.", "Our DFT code, HSE06 single point with band energies (8 atoms, 3×3×3 k-mesh, bands at 6 k-points): 50 s on 16 vCPUs (AMD EPYC).", "Our DFT code, r²SCAN single point with band energies (8 atoms, 4×4×4 k-mesh, bands at 4 k-points): 12 s on 4 vCPUs (AMD EPYC).", "Our DFT code, r²SCAN DFPT Γ-point phonons, permittivity and Born charges with their ground state (8 atoms, 4×4×4 k-mesh, further k-points of its own for the field's response): 23 s on 16 vCPUs (AMD EPYC).", "pydefect, finite-size charge corrections, 22 runs: 2 to 3 s each on 4 vCPUs, summing to 52 s.", "Its runs, timed or not, include those on the perfect crystal, and any on an element, but not those behind its hull of competing phases."]}}